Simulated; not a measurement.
{"formula": "Ac2Fe2Ge2C", "space_group": "C2/m", "property": "orbital make-up of the electronic states", "method": {"name": "r²SCAN, with Löwdin's projections of the states", "program": "our DFT code", "known_error": "In our tests on 61 crystals, our DFT code and VASP agreed within 0.05 eV on a centre and 1 point on a share nine times in ten, but another choice of orbitals often changes a share by 10 to 60% of itself, and typically moves a centre by 0.1 eV, or by 0.3 for an early metal's d and 0.7 for a metal's p."}, "notes": ["Our DFT code projects the states on free atoms' orbitals, made orthogonal by Löwdin's method, and our own script averages over energy, so counts and shares are approximate.", "A shell's centre is the mean energy of the middle 80% of its filled states, over all its element's atoms, and its marks are the means around their 10% and 90% points. Its count includes its share of the bonds, so a formally empty shell has one too.", "Energies are from the Fermi level, and states are counted down to −12 eV, or −17 for Ac 6d, Ge 4s, Ge 4p and C 2p. A shell may have gaps between its marks, so its centre is a mean and needn't be a level. Weight in a distant band can pull a mark far out, and the centre too.", "Densities of states are of both spins, and are converged to about 5%, except beside narrow peaks and in dips. Those at the Fermi level are averaged over about 0.1 eV, so beside a steep edge they take in its tail.", "The rest of the states lies in shells that aren't named, such as most elements' outer s, or in no orbital, as between the atoms. Most metals' empty p shells aren't projected on, so their neighbours' counts and shares take in part of that weight.", "The d shell of Ac is wide enough to take in part of the neighbours' states, so its weight in the filled states and at the Fermi level can be too high.", "The f shell of Ac is empty in the free atom, so its count is mixed in from other states, and its weight in the filled states and at the Fermi level depends much on the projection.", "The values leave out spin–orbit coupling.", "The remaining notes are on the crystal's structure and ground state.", "r²SCAN puts the magnetic metals Cr, Fe and Co too low in energy beside many of their compounds, so one that has been made can seem unstable, most of all where that element is among its competing phases.", "r²SCAN can give a metal moments that are too large, or that the real one lacks, and can choose the wrong order."], "caution": "The crystal's structure or ground state is in some doubt; see the notes after the results.", "values": {"filled_shells": {"Ac 6d": {"electrons_per_atom": 2.1, "centre_eV": null, "lower_mark_eV": null, "upper_mark_eV": -0.6}, "Ac 5f": {"electrons_per_atom": 0.4, "centre_eV": -3.3, "lower_mark_eV": -9.1, "upper_mark_eV": -0.6}, "Fe 3d": {"electrons_per_atom": 6.7, "centre_eV": -2.67, "lower_mark_eV": -4.3, "upper_mark_eV": -0.8}, "Ge 4s": {"electrons_per_atom": 1.4, "centre_eV": -8.66, "lower_mark_eV": -9.5, "upper_mark_eV": -5.9}, "Ge 4p": {"electrons_per_atom": 3.0, "centre_eV": -2.53, "lower_mark_eV": -5.5, "upper_mark_eV": -0.8}, "C 2p": {"electrons_per_atom": 3.2, "centre_eV": -3.32, "lower_mark_eV": -5.5, "upper_mark_eV": -1.3}}, "states_at_the_fermi_level_per_eV_per_atom": 0.12, "mean_states_per_eV_per_atom_in_ranges_from_the_fermi_level": {"−1.5 to 0 eV": 0.7, "−0.3 to 0 eV": 0.3, "0 to 0.3 eV": 0.43, "0 to 1.5 eV": 0.58}, "shares_at_the_fermi_level_percent": {"Fe 3d": 40, "Ac 6d": 25, "Ge 4p": 19, "Ac 5f": 6, "C 2p": 4, "Ge 4s": 1, "the rest": 5}, "states_at_the_fermi_level_per_eV_per_atom_of_its_element": {"Ac 6d": 0.1, "Ac 5f": 0.025, "Fe 3d": 0.16, "Ge 4s": 0.006, "Ge 4p": 0.08, "C 2p": 0.034}}, "structure": {"cell": {"a": 11.694, "b": 4.233, "c": 7.466, "beta": 127.91}, "sites": [["Ac", "4i", 0.4467, 0, 0.7025], ["Fe", "4i", 0.1834, 0, 0.0834], ["Ge", "4i", 0.191, 0, 0.7569], ["C", "2a", 0, 0, 0]], "relaxed_in": "r²SCAN", "starting_structure": "a calculated one from the Alexandria database"}, "ground_state": {"method": "r²SCAN", "program": "our DFT code", "energy_above_hull_meV_per_atom": 34, "magnetic_order": "antiferromagnetic"}, "notes_on_the_results": {"notes": ["Part of Ac 6d lies far down, among the s bands, which pull its lower mark down to −9.8 eV, and can pull its centre too, which comes out at −3.18 eV, so neither is given as a value.", "Within 1.5 eV of the Fermi level the density of states, per eV and atom and averaged over about 0.1 eV, is highest (1.09) at −1.15 eV. Within 1.5 eV of the Fermi level it is lowest (0.11) at −0.05 eV.", "The remaining notes are on the crystal's structure and ground state.", "In its magnetic order, a distortion strains the crystal by up to 0.5% and shifts atoms by up to 0.04 Å, which is averaged out in the structure that is given."]}, "run_times": {"this_property": ["Our DFT code, r²SCAN single point with density of states (14 atoms, 180 k-points, 1,188-point k-mesh for the density of states, spin-polarised): 5.0 min on 16 vCPUs (Intel Xeon)."]}}